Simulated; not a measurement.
{"formula": "Cu2CdGeTe2Se2", "space_group": "C2", "property": "band gap", "method": {"name": "HSE06, without phonons or spin–orbit coupling, but for the values that name the coupling", "program": "dft", "known_error": "In our tests on 80 compounds of Cu or Ag, HSE06 missed the measured gap by 0.35 eV on average, and was usually too narrow."}, "notes": ["The change that spin–orbit coupling makes to the gap is from HSE06 made self-consistent with it.", "The remaining notes are on the crystal's structure and ground state.", "The ground state's two gaps alone don't show whether spin–orbit coupling has inverted the bands."], "structure": {"cell": {"a": 12.835, "b": 5.953, "c": 5.943, "beta": 116.65}, "sites": [["Cu", "4c", 0.2498, 0, 0.2764], ["Cd", "2a", 0, 0.4912, 0], ["Ge", "2b", 0, 0.0285, 0.5], ["Te", "4c", 0.1401, 0.7749, 0.8708], ["Se", "4c", 0.1336, 0.2421, 0.3976]], "relaxed_in": "r²SCAN+rVV10", "starting_structure": "a calculated one from the Open Quantum Materials Database"}, "values": {"band_gap_eV": 0.79, "gap_type": "direct", "valence_top_at": "Γ", "conduction_bottom_at": "Γ", "least_direct_gap_eV": 0.79, "band_gap_with_spin_orbit_eV": 0.66, "least_direct_gap_with_spin_orbit_eV": 0.66}, "ground_state": {"method": "r²SCAN+rVV10", "program": "dft", "energy_above_hull_meV_per_atom": 21, "band_gap_eV": 0.18, "band_gap_with_spin_orbit_eV": 0.11, "magnetic_order": "none"}, "run_times": {"this_property": ["HSE06 single point with band energies, 4 runs (8 atoms): from 33 s (48 k-points, bands at 1 k-point) to 41 s (75 k-points, bands at 5 k-points) on 16 vCPUs, summing to 2.5 min.", "HSE06 single point, 2 runs (8 atoms): 54 s (48 k-points) and 91 s (75 k-points) on 16 vCPUs.", "HSE06+SOC single point (8 atoms, 48 k-points): 2.6 min on 16 vCPUs (AMD EPYC).", "HSE06+SOC single point with band energies (8 atoms, 48 k-points, bands at 5 k-points): 4.1 min on 32 vCPUs (AMD EPYC).", "Together these used 4.2 vCPU-hours."]}}